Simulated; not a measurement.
{"formula": "SrAu2S2", "space_group": "I4_1/amd", "property": "point defect", "of": {"defect": "interstitial Au"}, "method": {"name": "DD-RSH-CAM supercell at one k-point, with the atoms held where r²SCAN+rVV10 left them after a search in PBEsol, and corrected for its size", "program": "VASP 6.6.1, with our DFT code for the band gap and the permittivities, and pydefect 0.10.1 for the correction"}, "notes": ["Charges from +3 to −3 were calculated, in a supercell of 50 atoms whose images lie 11.6 Å apart. There, at one mean-value k-point, away from Γ, VASP relaxed 16 defect structures with PBEsol, and then, with r²SCAN+rVV10, the best at each charge that the defect held. A relaxation stops, often at its first step in the second functional, once it is predicted to gain under 4 meV more in the first or 8 meV in the second, and that gain is counted. One that runs out of steps may have up to 50 meV left. The size correction (after Kumagai and Oba) uses a static permittivity of 10.6 to 13.2 by axis.", "Only its likeliest places were calculated, so a lower one may have been missed.", "The remaining notes are on the crystal's structure and ground state.", "The gap in r²SCAN+rVV10 is typically 20 to 30% too narrow, by our tests.", "With spin–orbit coupling a gap in r²SCAN+rVV10 is usually too narrow, so it needn't be nearer the real one than the gap without."], "caution": "Some of these results are doubtful; see the notes after them.", "values": {"stable_charges": null, "transition_levels": null}, "structure": {"origin_choice": 2, "cell": {"a": 6.139, "c": 12.59}, "sites": [["Sr", "4a", 0, 0.75, 0.125], ["Au", "8d", 0, 0, 0.5], ["S", "8e", 0, 0.25, 0.1123]], "relaxed_in": "r²SCAN+rVV10", "starting_structure": "a calculated one, made by putting other elements into a structure from the Materials Project or the Crystallography Open Database and relaxing it with the learned potential PET-OMat"}, "ground_state": {"method": "r²SCAN+rVV10", "program": "our DFT code", "energy_above_hull_meV_per_atom": 6, "magnetic_order": "none"}, "notes_on_the_results": {"notes": ["VASP then ran DD-RSH-CAM on seven of the defect's structures and on the perfect cell, with the atoms held. Those are the states that were stable in r²SCAN or might become so, with any other spin that lay lowest in PBEsol but that neither of the two could hold, and the hybrid hasn't tested any other charge. The valence-band top is the perfect cell's highest level, moved by r²SCAN's step from its k-point to the true top, and the gap of 3.0 eV is DD-RSH-CAM's by our DFT code. These values leave out spin–orbit coupling, which narrows the ground state's gap by 0.19 eV. DD-RSH-CAM's share of exact exchange falls from 100% at short range to 16% at long range, which is the inverse of the crystal's electronic permittivity, and is half way between at 0.4 Å. Where a band edge is made of d levels whose shell isn't full, DD-RSH-CAM's gap can be far too wide: by 1 to 3 eV in the monoxides from MnO to NiO (Liu et al., 2020, J. Phys.: Condens. Matter 32, 015502). In our tests it is 0.7 eV too wide in TiO₂, whose shell is empty, and in LiCoO₂, whose cobalt has no moment, it is 6.5 eV where HSE06 gives 4.2.", "Its levels in DD-RSH-CAM aren't settled, since at a charge of +2 a carrier has a wide orbital, which in so small a cell gains up to 0.3 eV too much by exchange with itself.", "Counting from the valence-band top, the study from r²SCAN+rVV10's energies, in HSE06's gap of 2.4 eV, has (+1/0) at 1.66 eV; (0/−1) at 1.97 eV; (−1/−2) at 2.28 eV; (−2/−3) at 2.40 eV. That puts (+1/0) 0.76 eV, (0/−1) 0.46 eV, (−1/−2) 0.15 eV and (−2/−3) 0.03 eV below HSE06's conduction-band bottom.", "These further numbers aren't settled. By DD-RSH-CAM's own states, at +3, +2, +1, 0, −1, −2 and −3, (+2/+1) lies 0.05 eV above the valence-band top, (+1/0) lies 0.77 eV below the conduction-band bottom, (0/−1) lies 0.46 eV below the conduction-band bottom, (−1/−2) lies 0.28 eV below the conduction-band bottom and (−2/−3) lies 0.19 eV below the conduction-band bottom. The energy of so spread a hole depends on the cell. At its one k-point, the perfect crystal's highest filled level lies 0.09 eV below the valence-band top, and the hole gains up to 0.26 eV by exchange with itself."], "on_the_method": {"known_error": "This sort of defect wasn't checked systematically, but donors' levels deeper than 0.1 eV were 0.4 eV from measured ones on average, and anion vacancies' 0.2 eV."}}, "run_times": {"this_property": ["Our DFT code, r²SCAN DFPT permittivity and Born charges with their ground state (10 atoms, 75 k-points, further k-points of its own for the field's response): 30 s on 16 vCPUs (AMD EPYC).", "Our DFT code, RPA@r²SCAN dielectric matrix at one q-point with its ground state (10 atoms, 4 k-points, 990 empty bands, 150 eV screening cutoff): 51 s on 16 vCPUs (Intel Xeon).", "Our DFT code, DD-RSH-CAM single point (10 atoms, 75 k-points): 46 s on 16 vCPUs (Intel Xeon).", "Our DFT code, DD-RSH-CAM's screened stand-in single point with band energies (10 atoms, 75 k-points, bands at 2 k-points): 79 s on 16 vCPUs (Intel Xeon).", "Our DFT code, r²SCAN single point, 2 runs (10 atoms): 11 s (36 k-points) and 11 s (144 k-points) on 4 vCPUs (AMD EPYC).", "Our DFT code, r²SCAN single point with band energies, 2 runs (10 atoms, 36 k-points): 9 s (bands at 19 k-points) and 16 s (bands at 49 k-points) on 4 vCPUs (AMD EPYC).", "Our DFT code, HSE06 single point with band energies (10 atoms, 75 k-points, bands at 2 k-points): 58 s on 16 vCPUs (AMD EPYC).", "Our DFT code, r²SCAN single point with band energies (10 atoms, 75 k-points, bands at 4 k-points): 7 s on 4 vCPUs (AMD EPYC).", "Our DFT code, r²SCAN DFPT Γ-point phonons, permittivity and Born charges with their ground state (10 atoms, 75 k-points, further k-points of its own for the field's response): 44 s on 16 vCPUs (AMD EPYC).", "pydefect, finite-size charge corrections, 27 runs: 2 to 4 s each on 4 vCPUs, summing to 68 s.", "Its runs, timed or not, include those on the perfect crystal, and the semilocal search for the defect's structures."]}}